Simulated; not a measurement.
{"material": "amorphous SiO₂/largely crystalline HfO₂ with an oxide layer of 75% Na and 25% Ti", "family": "dipole layers between amorphous silica and largely crystalline hafnia", "design": {"dopant": "Ti", "codopant": "Na", "share": 75}, "added_cations_1e14_per_cm2": {"Na": 5.44, "Ti": 1.81}, "method": "Learned potentials made this structure. NEP89 quenched the two films, and PET-MAD relaxed them, and then, with every mass set to 25 u, melted the middle of the stack at 5000 K, held it at 3200 K for 4.5 ps, cooled it to 1400 K in 9 ps and then to 100 K, and relaxed it. r²SCAN at 500 eV (PAW, Γ point, dipole correction) then relaxed it for up to 12 steps, towards 0.12 eV/Å. Atoms tagged 0 stayed where the potentials put them, and those tagged 2 moved as one body. The undoped stacks' and crystalline oxides' values were calculated beforehand in the DFT code, with the same PAW files. A threshold shift is the vacuum step of a blank, which is the same stack with a layer of HfO₂, less this stack's.", "check_against_measurements": "This method missed its check: for six elements, differences between mean shifts were 0.32 V off, where 0.25 was allowed and predicting no change gives 0.44. That supports a large change's direction, and not its size. The other quantities are unchecked. No measured shift was compared for Na. Measured with Ti alone, in other stacks: about +0.25 V for 1 nm of its oxide (Maeng et al., Applied Physics Letters 96, 082905, 2010).", "limits": "There is no silicon channel, gate metal or fixed charge, and the layer was put at the interface by hand. The potentials have no explicit long-range electrostatics. PET-MAD's energies favour large dipoles more than r²SCAN's do, so it probably exaggerates differences between layers. The slab's free faces can set its gap. The melt's height is fixed by an assumed volume for each oxide, which the added thickness mostly repeats.", "note": "This is one small glass. Its step scatters from glass to glass by 0.6 to 1.2 V, depending on the layer, so only the mean of many is a prediction. A state's shares are as the DFT code divides it among the atoms, and another division would give other shares.", "zero_of_the_shifts": "The blank only adds HfO₂ to HfO₂, which should shift nothing, yet its vacuum step lies 0.26 ± 0.05 V from that of the stack with no layer, for an unknown cause. So the zero of these shifts is unsure by about that much, and those from the blank were mostly more negative than the measured ones.", "threshold_shift_of_all_cells_V": {"mean": -1.309, "standard_error": 0.075, "cells": 128, "mean_from_the_stack_with_no_layer": -1.045}, "r2SCAN": {"vacuum_step_hafnia_less_silica_eV": -1.069, "slab_gap_eV": 3.51, "highest_filled_state_shares": {"Si": 0.04, "O": 0.94, "Hf": 0.0, "Ti": 0.0, "Na": 0.02}, "lowest_empty_state_shares": {"Si": 0.01, "O": 0.21, "Hf": 0.02, "Ti": 0.76, "Na": 0.0}, "threshold_shift_V": -0.532, "largest_force_left_eV_per_angstrom": 0.107, "dopants": {"Na": {"effective_coordination_number": 4.07, "oxygen_bond_angstrom": 2.341, "share_of_its_oxygens_on_Si": 0.6, "share_of_its_oxygens_on_Hf": 0.45}, "Ti": {"effective_coordination_number": 4.31, "oxygen_bond_angstrom": 1.859, "share_of_its_oxygens_on_Si": 0.56, "share_of_its_oxygens_on_Hf": 0.56}}, "Si_O_Si_bridges": 42, "oxygens_on_one_Si": 12, "O_O_bonds": 0}, "structure_from_the_learned_potentials": {"cell_angstrom": [10.5, 10.5, 28.0], "elements": "Si Si Si Si O Si O O O O O O O O Si O Si O O O O Si Si O Si O Si Si O Si O Si O O Si O O Si Si O Si O O O Si O Si O O O O O O O O Si O O O Si O O O O O O Si O O O Si O O O O Hf Hf Hf O O Hf O Hf O Hf O O Hf O O Hf Hf O O Hf Hf O O Hf Hf O O O O Hf O O Hf O Hf O O Hf O O O O O O O Hf O O O O Hf Hf O O O O O Hf Hf O O O O O O O O Hf Hf O Ti Na Na Na O Na O O O Ti O Na O Na", "tags": "101101010100101010011001100100000010100100011100110111110010110101011110122222222111122111122121111111221112212121212212111211212211122212122222111111111111111", "positions_angstrom": [[4.581, 9.638, 14.608], [0.029, 0.477, 6.102], [7.041, 2.833, 10.827], [1.896, 0.498, 9.731], [0.359, 4.674, 5.463], [7.135, 10.264, 10.483], [9.82, 3.483, 7.485], [7.024, 3.596, 12.194], [0.684, 6.24, 7.672], [7.98, 5.214, 15.022], [0.181, 1.954, 5.45], [3.672, 9.9, 7.754], [1.858, 6.183, 11.594], [10.15, 7.222, 5.474], [4.631, 3.915, 9.388], [7.643, 7.976, 5.552], [10.367, 5.978, 9.05], [6.54, 6.491, 7.35], [8.519, 3.264, 5.182], [9.526, 0.217, 16.687], [0.554, 8.684, 12.217], [5.299, 6.483, 8.362], [2.772, 0.63, 7.153], [2.958, 1.93, 13.116], [7.201, 9.264, 13.318], [7.267, 3.893, 7.404], [9.726, 9.904, 8.623], [1.514, 2.136, 12.434], [4.418, 3.445, 7.853], [9.18, 8.419, 5.978], [9.658, 9.838, 5.303], [4.358, 3.107, 6.283], [4.987, 6.878, 5.271], [2.139, 1.494, 8.381], [1.846, 4.717, 10.827], [1.559, 10.446, 6.31], [3.053, 9.039, 14.48], [0.732, 6.16, 6.042], [6.57, 6.749, 5.762], [4.916, 7.918, 9.101], [3.713, 6.039, 5.934], [9.44, 8.628, 7.597], [3.912, 6.239, 7.538], [5.554, 2.828, 10.108], [4.397, 9.468, 9.162], [0.31, 1.516, 13.248], [8.556, 4.02, 8.359], [9.779, 0.637, 7.547], [7.373, 9.176, 11.66], [10.288, 6.276, 13.002], [2.232, 6.563, 5.541], [7.275, 1.227, 11.152], [5.459, 5.328, 9.462], [10.331, 7.098, 10.227], [8.21, 3.225, 9.723], [0.48, 7.2, 11.752], [7.074, 5.351, 5.111], [8.817, 5.601, 8.682], [8.486, 10.068, 9.604], [9.993, 3.36, 5.874], [0.668, 4.715, 9.732], [1.509, 1.487, 10.925], [3.708, 4.437, 5.586], [0.626, 9.987, 9.44], [3.584, 1.677, 6.194], [1.396, 3.806, 12.137], [7.146, 3.866, 5.78], [3.23, 4.19, 10.194], [3.184, 10.04, 10.137], [5.781, 10.212, 9.603], [2.324, 7.848, 15.366], [5.812, 2.971, 5.549], [6.616, 3.336, 17.768], [0.801, 6.712, 22.836], [7.805, 6.712, 22.829], [4.304, 0.093, 21.358], [6.053, 2.758, 22.459], [7.804, 0.095, 21.36], [6.054, 4.228, 21.066], [9.556, 6.756, 20.873], [9.553, 2.757, 22.465], [5.991, 0.472, 17.249], [4.423, 9.38, 17.639], [4.599, 3.457, 15.454], [9.251, 6.692, 14.85], [6.055, 6.756, 20.873], [9.554, 4.228, 21.075], [4.604, 4.275, 17.298], [7.902, 7.918, 13.959], [4.372, 5.436, 19.177], [7.817, 10.015, 17.545], [7.804, 5.343, 21.356], [7.8, 3.905, 22.886], [0.821, 0.283, 19.17], [0.804, 5.345, 21.361], [7.935, 4.772, 16.996], [4.339, 0.305, 19.241], [6.55, 8.531, 18.109], [1.085, 3.806, 16.741], [2.464, 1.46, 18.634], [5.227, 8.922, 15.874], [1.196, 2.955, 18.537], [2.55, 1.508, 20.876], [2.553, 9.481, 21.075], [0.544, 9.624, 17.522], [3.064, 7.649, 16.796], [1.94, 3.72, 14.713], [0.802, 0.095, 21.362], [6.056, 1.505, 20.876], [5.976, 6.806, 18.807], [2.55, 6.759, 20.878], [4.156, 2.727, 18.492], [4.304, 5.344, 21.357], [5.982, 5.765, 17.064], [4.305, 6.71, 22.832], [7.819, 0.095, 13.915], [9.553, 9.48, 21.07], [4.304, 3.903, 22.884], [2.567, 10.229, 17.372], [6.054, 9.477, 21.069], [5.922, 1.705, 18.784], [7.738, 0.625, 19.158], [7.868, 5.76, 19.089], [0.803, 1.462, 22.836], [2.668, 5.035, 17.233], [9.753, 6.918, 18.806], [2.554, 2.757, 22.462], [2.267, 2.075, 16.463], [7.802, 9.154, 22.886], [0.8, 9.155, 22.887], [1.048, 7.949, 18.538], [0.772, 5.597, 19.192], [2.582, 6.608, 18.624], [2.552, 8.007, 22.463], [4.304, 9.152, 22.886], [0.804, 3.905, 22.889], [9.074, 6.546, 16.92], [7.804, 1.462, 22.835], [4.204, 7.926, 18.994], [4.303, 1.461, 22.831], [2.554, 4.23, 21.073], [9.553, 1.508, 20.879], [6.054, 8.006, 22.459], [9.553, 8.006, 22.459], [2.481, 6.543, 14.393], [3.344, 2.268, 14.94], [6.247, 1.776, 13.492], [1.134, 9.983, 13.851], [9.686, 0.024, 11.866], [5.542, 9.266, 13.36], [9.254, 1.535, 14.835], [9.244, 8.815, 18.372], [0.316, 5.398, 15.343], [4.441, 0.741, 14.828], [1.367, 5.225, 13.867], [0.774, 8.365, 15.632], [6.662, 5.482, 13.162], [9.531, 3.578, 16.942], [9.632, 2.115, 18.791]]}, "structure_after_r2SCAN": {"cell_angstrom": [10.5, 10.5, 28.0], "elements": "Si Si Si Si O Si O O O O O O O O Si O Si O O O O Si Si O Si O Si Si O Si O Si O O Si O O Si Si O Si O O O Si O Si O O O O O O O O Si O O O Si O O O O O O Si O O O Si O O O O Hf Hf Hf O O Hf O Hf O Hf O O Hf O O Hf Hf O O Hf Hf O O Hf Hf O O O O Hf O O Hf O Hf O O Hf O O O O O O O Hf O O O O Hf Hf O O O O O Hf Hf O O O O O O O O Hf Hf O Ti Na Na Na O Na O O O Ti O Na O Na", "tags": "101101010100101010011001100100000010100100011100110111110010110101011110122222222111122111122121111111221112212121212212111211212211122212122222111111111111111", "positions_angstrom": [[4.759, 9.552, 14.445], [0.029, 0.477, 6.102], [7.059, 2.817, 10.828], [1.888, 0.485, 9.717], [0.359, 4.674, 5.463], [7.166, 10.257, 10.484], [9.82, 3.483, 7.485], [7.047, 3.586, 12.189], [0.684, 6.24, 7.672], [8.213, 5.039, 14.888], [0.181, 1.954, 5.45], [3.672, 9.9, 7.754], [1.963, 6.18, 11.449], [10.15, 7.222, 5.474], [4.66, 3.9, 9.378], [7.643, 7.976, 5.552], [10.371, 5.967, 9.045], [6.54, 6.491, 7.35], [8.519, 3.264, 5.182], [9.814, 0.072, 16.542], [0.703, 8.665, 12.173], [5.299, 6.483, 8.362], [2.772, 0.63, 7.153], [3.068, 1.861, 12.972], [7.355, 9.171, 13.248], [7.267, 3.893, 7.404], [9.726, 9.904, 8.623], [1.587, 2.118, 12.394], [4.418, 3.445, 7.853], [9.18, 8.419, 5.978], [9.658, 9.838, 5.303], [4.358, 3.107, 6.283], [4.987, 6.878, 5.271], [2.139, 1.494, 8.381], [1.874, 4.692, 10.759], [1.559, 10.446, 6.31], [3.24, 8.952, 14.324], [0.732, 6.16, 6.042], [6.57, 6.749, 5.762], [4.901, 7.912, 9.102], [3.713, 6.039, 5.934], [9.44, 8.628, 7.597], [3.912, 6.239, 7.538], [5.584, 2.813, 10.091], [4.394, 9.464, 9.171], [0.42, 1.518, 13.269], [8.556, 4.02, 8.359], [9.779, 0.637, 7.547], [7.568, 9.148, 11.597], [10.451, 6.233, 12.92], [2.232, 6.563, 5.541], [7.274, 1.212, 11.18], [5.464, 5.324, 9.456], [10.367, 7.097, 10.206], [8.218, 3.211, 9.717], [0.604, 7.189, 11.688], [7.074, 5.351, 5.111], [8.817, 5.601, 8.682], [8.465, 10.141, 9.538], [9.993, 3.36, 5.874], [0.656, 4.684, 9.712], [1.469, 1.474, 10.894], [3.708, 4.437, 5.586], [0.63, 9.963, 9.425], [3.584, 1.677, 6.194], [1.469, 3.788, 12.089], [7.146, 3.866, 5.78], [3.244, 4.13, 10.15], [3.181, 10.044, 10.134], [5.783, 10.179, 9.647], [2.552, 7.751, 15.219], [5.812, 2.971, 5.549], [6.879, 3.175, 17.586], [1.099, 6.562, 22.664], [8.102, 6.561, 22.657], [4.602, -0.058, 21.186], [6.351, 2.607, 22.287], [8.101, -0.056, 21.188], [6.351, 4.077, 20.894], [9.854, 6.606, 20.701], [9.85, 2.606, 22.293], [6.293, 0.331, 17.063], [4.71, 9.235, 17.476], [4.854, 3.356, 15.265], [9.394, 6.565, 14.722], [6.352, 6.605, 20.701], [9.852, 4.078, 20.903], [4.875, 4.124, 17.136], [8.017, 7.8, 13.876], [4.66, 5.285, 19.009], [8.101, 9.854, 17.375], [8.102, 5.192, 21.184], [8.097, 3.754, 22.714], [1.117, 0.14, 19.02], [1.102, 5.194, 21.189], [8.194, 4.617, 16.872], [4.644, 0.151, 19.068], [6.812, 8.373, 17.899], [1.345, 3.685, 16.633], [2.756, 1.311, 18.47], [5.442, 8.811, 15.678], [1.49, 2.806, 18.398], [2.848, 1.358, 20.704], [2.85, 9.33, 20.903], [0.82, 9.475, 17.386], [3.314, 7.514, 16.633], [2.183, 3.666, 14.602], [1.099, -0.056, 21.19], [6.353, 1.355, 20.704], [6.255, 6.658, 18.638], [2.848, 6.609, 20.706], [4.442, 2.57, 18.321], [4.601, 5.193, 21.185], [6.249, 5.61, 16.905], [4.603, 6.559, 22.659], [7.977, -0.021, 13.902], [9.85, 9.329, 20.898], [4.602, 3.752, 22.712], [2.852, 10.101, 17.21], [6.352, 9.327, 20.897], [6.213, 1.542, 18.609], [8.017, 0.455, 18.993], [8.147, 5.592, 18.934], [1.101, 1.312, 22.664], [2.953, 4.896, 17.074], [10.033, 6.773, 18.642], [2.851, 2.606, 22.29], [2.507, 1.957, 16.3], [8.1, 9.003, 22.714], [1.098, 9.004, 22.715], [1.325, 7.801, 18.402], [1.049, 5.436, 18.987], [2.862, 6.469, 18.452], [2.85, 7.857, 22.291], [4.602, 9.001, 22.713], [1.101, 3.755, 22.717], [9.28, 6.429, 16.772], [8.101, 1.312, 22.663], [4.493, 7.774, 18.82], [4.6, 1.31, 22.658], [2.851, 4.079, 20.9], [9.851, 1.358, 20.707], [6.352, 7.855, 22.287], [9.85, 7.856, 22.287], [2.696, 6.457, 14.236], [3.553, 2.191, 14.774], [6.458, 1.735, 13.513], [1.294, 9.962, 13.824], [9.756, -0.006, 11.905], [5.698, 9.185, 13.183], [9.384, 1.517, 14.837], [9.524, 8.669, 18.228], [0.52, 5.317, 15.251], [4.629, 0.652, 14.665], [1.543, 5.15, 13.792], [1.017, 8.261, 15.524], [6.617, 5.408, 13.28], [9.793, 3.434, 16.809], [9.93, 1.937, 18.62]]}, "run_times": ["melt and quench of 2 cells with the learned potential PET-MAD, 64 runs (159 atoms): 2,550 to 6,234 s each on 4 vCPUs (AMD EPYC, Intel Xeon).", "r²SCAN relaxation, 128 runs (159 atoms): 99 to 938 s each on 16 vCPUs (AMD EPYC, Intel Xeon).", "HSE06 single point, 4 runs (159 atoms): 542 to 815 s each on 16 vCPUs (AMD EPYC, Intel Xeon)."]}